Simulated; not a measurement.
{"formula": "C21H17ClFN3O2", "space_group": "P1", "property": "effective masses", "method": {"name": "r²SCAN+rVV10 without spin–orbit coupling or phonons, as the bare bands' conductivity masses, averaged over each edge's carriers at 300 K", "program": "The DFT code and BoltzTraP2 26.3.1"}, "notes": ["A carrier's mass is the harmonic mean over directions.", "The distance to the next band is the least at one k-point, among the states within 0.1 eV of the edge.", "A density-of-states mass gives the effective density of states at 300 K, and can lie under the conductivity mass where a band isn't parabolic.", "Values are capped at 50 mₑ. A heavier mass is only rough, and the interpolation's noise can make it far too light.", "Coordinates of k are in the reciprocal axes of the conventional cell.", "The remaining notes are on the crystal's structure and ground state.", "In a crystal of molecules, the gap in r²SCAN+rVV10 was typically 35 to 45% narrower than by G₀W₀ in our tests."], "caution": "Some of these results are doubtful; see the notes after them.", "values": {"electron_mass_mₑ": 34, "electron_masses_by_direction_mₑ": {"at 18° from [111]": 21, "at 21° from [1−1−1]": 39, "at 8° from [01−1]": "over 50"}, "electron_density_of_states_mass_mₑ": 14, "effective_density_of_conduction_states_at_300_K_per_cm3": 1.3e+21, "conduction_bottom_at": "Γ", "distance_to_the_next_conduction_band_eV": 0.14, "hole_mass_mₑ": 6.4, "hole_masses_by_direction_mₑ": {"at 16° from [110]": 2.8, "at 4° from [1−10]": 11, "at 3° from the normal to the ab plane": "over 50"}, "hole_density_of_states_mass_mₑ": 6.7, "effective_density_of_valence_states_at_300_K_per_cm3": 4.3e+20, "valence_top_at": "zone-boundary point k = (0, 0, 0.5)", "distance_to_the_next_valence_band_eV": 0.06}, "structure": {"cell": {"a": 5.844, "b": 8.238, "c": 10.158, "alpha": 109.28, "beta": 104.48, "gamma": 91.93}, "sites": [["C", "1a", 0, 0, 0], ["C", "1a", 0.0063, 0.1147, 0.6018], ["C", "1a", 0.0698, 0.0178, 0.1457], ["C", "1a", 0.1904, 0.2293, 0.6017], ["C", "1a", 0.295, 0.6353, 0.2732], ["C", "1a", 0.3126, 0.7641, 0.406], ["C", "1a", 0.37, 0.3409, 0.7361], ["C", "1a", 0.4635, 0.6351, 0.1978], ["C", "1a", 0.5033, 0.8952, 0.4638], ["C", "1a", 0.51, 0.538, 0.6186], ["C", "1a", 0.6249, 0.1066, 0.0291], ["C", "1a", 0.6529, 0.7672, 0.2572], ["C", "1a", 0.6759, 0.8991, 0.3906], ["C", "1a", 0.7016, 0.5682, 0.868], ["C", "1a", 0.6982, 0.1263, 0.175], ["C", "1a", 0.7445, 0.5232, 0.5758], ["C", "1a", 0.7783, 0.0432, 0.9456], ["C", "1a", 0.8793, 0.0353, 0.4577], ["C", "1a", 0.9184, 0.0806, 0.2313], ["C", "1a", 0.9477, 0.5663, 0.8394], ["C", "1a", 0.9488, 0.6142, 0.7084], ["H", "1a", 0.0841, 0.6519, 0.9342], ["H", "1a", 0.1105, 0.9495, 0.9283], ["H", "1a", 0.182, 0.7609, 0.4647], ["H", "1a", 0.2396, 0.9823, 0.1931], ["H", "1a", 0.3603, 0.4703, 0.5257], ["H", "1a", 0.4474, 0.5317, 0.0953], ["H", "1a", 0.4835, 0.6746, 0.6599], ["H", "1a", 0.4584, 0.1444, 0.9806], ["H", "1a", 0.5178, 0.9959, 0.5669], ["H", "1a", 0.5869, 0.1796, 0.2457], ["H", "1a", 0.6593, 0.7014, 0.907], ["H", "1a", 0.6988, 0.5097, 0.9492], ["H", "1a", 0.7443, 0.5801, 0.4928], ["H", "1a", 0.7667, 0.3856, 0.5335], ["H", "1a", 0.7872, 0.7648, 0.2002], ["H", "1a", 0.9765, 0.0888, 0.6937], ["H", "1a", 0.9935, 0.434, 0.8187], ["O", "1a", 0.0987, 0.7223, 0.7108], ["O", "1a", 0.3752, 0.3134, 0.8493], ["N", "1a", 0.1811, 0.2214, 0.4668], ["N", "1a", 0.52, 0.4696, 0.7349], ["N", "1a", 0.9925, 0.1039, 0.3813], ["Cl", "1a", 0.0613, 0.4679, 0.2013], ["F", "1a", 0.7073, 0.0208, 0.8031]], "relaxed_in": "r²SCAN+rVV10", "starting_structure": "a measured one from the Crystallography Open Database"}, "ground_state": {"method": "r²SCAN+rVV10", "program": "dft", "energy_above_hull_meV_per_atom": 278, "magnetic_order": "none"}, "notes_on_the_results": {"notes": ["Electrons, whose edge lies at Γ: 20.6 mₑ at 18° from [111], 38.7 at 21° from [1−1−1] and 75 at 8° from [01−1], with a harmonic mean of 34.3. Their density-of-states mass, with all bands and valleys, is 13.7 mₑ. At the edge's own wavevector, the next band lies 0.19 eV higher. Among the states within 0.1 eV of the edge, that vertical distance falls to about 0.14 eV.", "Holes, whose edge lies at the zone-boundary point k = (0, 0, 0.5): 2.80 mₑ at 16° from [110], 11.2 at 4° from [1−10] and 53 at 3° from the normal to the ab plane, with a harmonic mean of 6.45. Their density-of-states mass, with all bands and valleys, is 6.66 mₑ. At the edge's own wavevector, the next band lies 0.17 eV lower. Among the states within 0.1 eV of the edge, that vertical distance falls to about 0.06 eV.", "HSE06 puts the conduction bottom at zone-boundary point k = (0.5, 0, −0.5), so the electrons' masses may differ from these."], "on_the_method": {"known_error": "We have no test on crystals of molecules or on bands as narrow as its electrons' and holes', whose masses depend strongly on the functional, and whose real carriers often hop as small polarons."}}, "run_times": {"this_property": ["r²SCAN+rVV10 single point with band energies, 4 runs (45 atoms, 36 k-points): from 28 s (bands at 71 k-points) to 73 s (bands at 320 k-points) on 16 vCPUs (AMD EPYC), summing to 3.5 min.", "BoltzTraP2, band interpolation and Boltzmann transport (45 atoms, 7 bands, 334 irreducible k-points): 3 s on 4 vCPUs (AMD EPYC).", "Together these used 55 vCPU-minutes."]}}